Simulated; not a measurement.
{"formula": "Mn2Pd3Ga", "space_group": "Cmmm", "property": "magnetic ground state among collinear orders", "method": {"name": "r²SCAN", "program": "dft", "known_error": "On metals of V to Ni other than oxides and halides in our tests, it told rightly whether a magnet has a net moment or is an antiferromagnet in 82 of 96, made strong magnets' net moments 14% too large on average, and gave moments to 13 of 22 that have no magnetic order. Its competing phases and elements may have used any of our builds. Put on one zero, their energies agreed within 0.13 meV per atom in nine of ten, but about one magnetic run in fifty ended in another state."}, "notes": ["The moments are spins alone, and a site's is that within a sphere whose radius is about 0.4 of its atom's shortest bond.", "A label such as Mn1 counts that element's sites, in the structure's order.", "Plain r²SCAN's moments in the antiferromagnetic metals that we tested were about right where the measured ones are large, but 1 to 2 μB too high where those are about 2 μB or less. Plain r²SCAN also gives moments, small or large, to many metals that have no magnetic order.", "r²SCAN's large moments on Mn made several metals' volumes over 5% too large in our tests."], "caution": "Some of these results are doubtful; see the notes after them.", "values": {"magnetic_order": "antiferromagnetic", "kind_of_order_is_decided_in_this_method": true, "net_moment_μB_per_formula_unit": 0.0, "site_moments_μB": {"Mn1": [4.21, -4.21], "Mn2": [4.06, -4.06], "Mn3": [4.14, -4.14], "Pd1": [0.06, -0.06], "Pd2": [0.03, -0.03]}, "list_of_orders": [{"order": "the ground state's order (spins opposed in all of the Mn1–Mn3 pairs at 2.89 Å, all of the Mn3–Mn3 pairs at 2.90 Å and all of the Mn1–Mn2 pairs at 3.51 Å)", "energy_meV_per_magnetic_atom": -79}, {"order": "spins opposed in all of the Mn1–Mn3 pairs at 2.89 Å, none of the Mn3–Mn3 pairs at 2.90 Å and none of the Mn1–Mn2 pairs at 3.51 Å", "energy_meV_per_magnetic_atom": -69}, {"order": "spins opposed in half of the Mn1–Mn3 pairs at 2.89 Å, all of the Mn3–Mn3 pairs at 2.90 Å and none of the Mn1–Mn2 pairs at 3.51 Å", "energy_meV_per_magnetic_atom": -50}, {"order": "parallel spins", "energy_meV_per_magnetic_atom": 0}]}, "structure": {"cell": {"a": 4.082, "b": 12.313, "c": 7.016}, "sites": [["Mn", "2a", 0, 0, 0], ["Mn", "2d", 0, 0, 0.5], ["Mn", "4i", 0, 0.3337, 0], ["Pd", "4l", 0, 0.5, 0.2533], ["Pd", "8n", 0, 0.1693, 0.2615], ["Ga", "4j", 0, 0.3387, 0.5]], "relaxed_in": "r²SCAN", "starting_structure": "a calculated one from the Alexandria database"}, "ground_state": {"method": "r²SCAN", "program": "dft", "energy_above_hull_meV_per_atom": 26}, "notes_on_the_results": {"notes": ["By their coarse meshes of k-points, the list's energies can be several meV off.", "The crystal's relaxation moved far from the starting structure.", "Spins are opposed in all of the Mn1–Mn3 pairs at 2.89 Å and in all of the Mn3–Mn3 pairs at 2.90 Å. The spins form alternating (101) layers, 1.8 Å apart.", "This is the lowest state found from 33 collinear starts. The list's distances and energies, per Mn, are from rougher runs with fewer k-points, on one structure close to the final one. With the two compared states relaxed and with the full k-points, this state lies 68 meV per Mn below parallel spins. The list leaves out further states, from −40 up."]}}